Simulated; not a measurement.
{"formula": "Sc2Ru3Zn", "space_group": "R-3m", "property": "Bader charges", "method": {"name": "r²SCAN, with Bader's analysis of the density", "program": "our DFT code", "known_error": "In our tests on over 100 crystals, our DFT code's and VASP's mean charges of an element differed by 0.01 e in the median, and by about 0.3 e at most, in perchlorates, where our DFT code's match a calculation with all the electrons."}, "notes": ["A Bader charge is not an oxidation state: in a salt it's usually smaller, and in an alloy it also counts how the atoms share the space.", "Our own script averages the atoms' charges, and gives any maximum of the density on a bond between two like atoms of a non-metal or metalloid to those atoms.", "Electrons between the atoms, as in an electride, count as an atom's unless the density has a maximum there.", "The remaining notes are on the crystal's structure and ground state.", "r²SCAN can give a metal moments that are too large, or that the real one lacks, and can choose the wrong order."], "caution": "The crystal's structure or ground state is in some doubt; see the notes after the results.", "values": {"mean_charges_e": {"Sc": 1.55, "Ru": -0.97, "Zn": -0.17}, "mean_basin_volumes_Å3": {"Sc": 11.2, "Ru": 20.3, "Zn": 14.1}}, "structure": {"cell": {"a": 5.201, "c": 12.475}, "sites": [["Sc", "6c", 0, 0, 0.3771], ["Ru", "9d", 0.5, 0, 0.5], ["Zn", "3a", 0, 0, 0]], "relaxed_in": "r²SCAN", "starting_structure": "a calculated one from the Alexandria database"}, "ground_state": {"method": "r²SCAN", "program": "our DFT code", "energy_above_hull_meV_per_atom": 60, "magnetic_order": "ferromagnetic"}, "notes_on_the_results": {"notes": ["The remaining notes are on the crystal's structure and ground state.", "The ground state leaves out spin–orbit coupling, which is strong on Ru, and can change or remove the moments, and with them the order and any gap."]}, "run_times": {"this_property": ["Our DFT code, r²SCAN single point with Bader charges (6 atoms, 1,024 k-points, spin-polarised): 2.0 min on 4 vCPUs (Intel Xeon)."]}}